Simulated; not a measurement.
{"formula": "Y5Sc4Ga4", "space_group": "I4/m", "property": "magnetic ground state among collinear orders", "method": {"name": "r²SCAN", "program": "dft", "known_error": "On metals with no moment on V to Ni or in an f shell in our tests, it told rightly whether a magnet has a net moment or is an antiferromagnet in 4 of 7, gave moments to 7 of 18 that have no magnetic order, and made weak magnets' moments several times too large. Its competing phases and elements may have used any of our builds. Put on one zero, their energies agreed within 0.13 meV per atom in nine of ten, but about one magnetic run in fifty ended in another state."}, "notes": ["The moments are spins alone, and a site's is that within a sphere whose radius is about 0.4 of its atom's shortest bond.", "A label such as Y2 counts that element's sites, in the structure's order."], "caution": "Some of these results are doubtful; see the notes after them.", "values": {"magnetic_order": "ferrimagnetic", "kind_of_order_is_decided_in_this_method": false, "net_moment_μB_per_formula_unit": 0.18, "magnetisation_T": 0.007, "site_moments_μB": {"Y2": -0.04, "Sc": 0.07}, "spin_polarisation_at_fermi_level_percent": -38, "list_of_orders": [{"order": "weak moments", "energy_meV_per_magnetic_atom": 0}, {"order": "no moments", "energy_meV_per_magnetic_atom": 1.2}]}, "structure": {"cell": {"a": 11.898, "c": 4.518}, "sites": [["Y", "2a", 0, 0, 0], ["Y", "8h", 0.3041, 0.3793, 0], ["Sc", "8h", 0.1035, 0.5852, 0], ["Ga", "8h", 0.0716, 0.248, 0]], "relaxed_in": "r²SCAN", "starting_structure": "a calculated one from the Alexandria database"}, "ground_state": {"method": "r²SCAN", "program": "dft", "energy_above_hull_meV_per_atom": 49}, "notes_on_the_results": {"notes": ["By their coarse meshes of k-points, the list's energies can be several meV off.", "The polarisation is averaged over about 0.1 eV, and is negative since it favours the minority spin.", "The magnetic order is undecided, since the lowest states are too close to rank with confidence. The values are for one of them. Spins are parallel out to 3.19 Å, and opposed in all of the Sc–Y2 pairs at 3.42 Å and in all at 3.45 Å. DFT often gives a metal weak moments that the real one lacks, so this one's may not be real.", "No state is clearly lower than this one, of those found from seven collinear starts. The list's distances and energies, per magnetic atom, are from rougher runs with fewer k-points, on the structure relaxed from parallel spins. With the two compared states relaxed and with the full k-points, the best other state whose large spins aren't parallel, which has no moments, lies 0.6 meV per magnetic atom higher. One rougher run, whose opposed spins are slight within the atomic spheres, ended 0.3 meV per magnetic atom above parallel spins, and isn't counted among the other states. The atoms that count as magnetic here are 4/5 of the Y and all of the Sc."]}}